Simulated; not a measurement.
{"formula": "C3H15Mo3N3S4", "space_group": "P-1", "property": "electric field gradients and quadrupole couplings", "method": {"name": "r²SCAN+rVV10", "program": "dft", "known_error": "In our tests on 74 crystals, 83 quadrupole couplings of various elements lay typically 10% from the measured ones, and within 25% four times in five, though small ones can be far off."}, "notes": ["The gradients are for atoms at rest. Vzz is the tensor's principal value of largest size. A coupling is the size of eQVzz/h, for the isotope's tabulated quadrupole moment Q (Stone, IAEA, INDC(NDS)-0833, 2021). A site's number counts its element's sites in the structure's order.", "Our tests had no ²H, and no ¹⁴N in a molecule. Where water or a CH₃, NH₃ or NH₄ group turns, a measured coupling is an average, and can be far smaller."], "caution": "Some of these results are doubtful; see the notes after them.", "structure": {"cell": {"a": 9.07, "b": 9.113, "c": 9.468, "alpha": 117.03, "beta": 103.98, "gamma": 106.09}, "sites": [["N", "2i", 0.072, 0.4012, 0.0983], ["N", "2i", 0.2373, 0.0287, 0.4906], ["N", "2i", 0.3792, 0.7922, 0.796], ["H", "2i", -0.0016, 0.1395, 0.0567], ["H", "2i", 0.0381, 0.6465, 0.0049], ["H", "2i", 0.0597, 0.714, 0.7911], ["H", "2i", 0.0891, 0.5272, 0.192], ["H", "2i", 0.0987, 0.1349, 0.3876], ["H", "2i", 0.0906, 0.9289, 0.2254], ["H", "2i", 0.156, 0.3246, 0.2692], ["H", "2i", 0.1494, 0.5759, 0.5785], ["H", "2i", 0.1367, 0.9336, 0.4809], ["H", "2i", 0.2259, 0.7752, 0.5743], ["H", "2i", 0.279, 0.1409, 0.3445], ["H", "2i", 0.3137, 0.9672, 0.4611], ["H", "2i", 0.3262, 0.6265, 0.5303], ["H", "2i", 0.3324, 0.8745, 0.8662], ["H", "2i", 0.4909, 0.8826, 0.8167], ["Mo", "2i", 0.3042, 0.4513, 0.037], ["Mo", "2i", 0.3816, 0.2848, 0.7743], ["Mo", "2i", 0.4403, 0.6302, 0.9101], ["C", "2i", 0.0391, 0.2808, 0.1625], ["C", "2i", 0.1723, 0.0591, 0.3526], ["C", "2i", 0.2629, 0.6869, 0.6081], ["S", "2i", 0.149, 0.3743, 0.7424], ["S", "2i", 0.2652, 0.1324, 0.9066], ["S", "2i", 0.3719, 0.7798, 0.1613], ["S", "2i", 0.4832, 0.533, 0.324]], "relaxed_in": "r²SCAN+rVV10", "starting_structure": "a measured one from the Crystallography Open Database"}, "values": {"sites": {"N1": {"Vzz_1e21_V_per_m2": -6.13, "asymmetry": 0.29, "Vzz_axis": "at 65° to the line to its nearest atom, an H", "isotope": "14N", "quadrupole_coupling_size_MHz": 3.03, "highest_NQR_line_MHz": 2.49}, "N2": {"Vzz_1e21_V_per_m2": -6.14, "asymmetry": 0.29, "Vzz_axis": "at 65° to the line to its nearest atom, an H", "isotope": "14N", "quadrupole_coupling_size_MHz": 3.03, "highest_NQR_line_MHz": 2.49}, "N3": {"Vzz_1e21_V_per_m2": -6.12, "asymmetry": 0.33, "Vzz_axis": "at 63° to the line to its nearest atom, an H", "isotope": "14N", "quadrupole_coupling_size_MHz": 3.03, "highest_NQR_line_MHz": 2.52}, "H1": {"Vzz_1e21_V_per_m2": 2.81, "asymmetry": 0.07, "isotope": "2H", "quadrupole_coupling_size_MHz": 0.194, "highest_NQR_line_MHz": 0.149}, "H2": {"Vzz_1e21_V_per_m2": 3.36, "asymmetry": 0.11, "isotope": "2H", "quadrupole_coupling_size_MHz": 0.232, "highest_NQR_line_MHz": 0.181}, "H3": {"Vzz_1e21_V_per_m2": 2.79, "asymmetry": 0.05, "isotope": "2H", "quadrupole_coupling_size_MHz": 0.193, "highest_NQR_line_MHz": 0.147}, "H4": {"Vzz_1e21_V_per_m2": 3.44, "asymmetry": 0.1, "isotope": "2H", "quadrupole_coupling_size_MHz": 0.238, "highest_NQR_line_MHz": 0.184}, "H5": {"Vzz_1e21_V_per_m2": 2.76, "asymmetry": 0.07, "isotope": "2H", "quadrupole_coupling_size_MHz": 0.191, "highest_NQR_line_MHz": 0.147}, "H6": {"Vzz_1e21_V_per_m2": 2.79, "asymmetry": 0.07, "isotope": "2H", "quadrupole_coupling_size_MHz": 0.193, "highest_NQR_line_MHz": 0.148}, "H7": {"Vzz_1e21_V_per_m2": 2.76, "asymmetry": 0.06, "isotope": "2H", "quadrupole_coupling_size_MHz": 0.191, "highest_NQR_line_MHz": 0.146}, "H8": {"Vzz_1e21_V_per_m2": 2.77, "asymmetry": 0.07, "isotope": "2H", "quadrupole_coupling_size_MHz": 0.191, "highest_NQR_line_MHz": 0.147}, "H9": {"Vzz_1e21_V_per_m2": 3.39, "asymmetry": 0.1, "isotope": "2H", "quadrupole_coupling_size_MHz": 0.234, "highest_NQR_line_MHz": 0.182}, "H10": {"Vzz_1e21_V_per_m2": 2.78, "asymmetry": 0.06, "isotope": "2H", "quadrupole_coupling_size_MHz": 0.192, "highest_NQR_line_MHz": 0.147}, "H11": {"Vzz_1e21_V_per_m2": 2.78, "asymmetry": 0.07, "isotope": "2H", "quadrupole_coupling_size_MHz": 0.192, "highest_NQR_line_MHz": 0.147}, "H12": {"Vzz_1e21_V_per_m2": 3.45, "asymmetry": 0.1, "isotope": "2H", "quadrupole_coupling_size_MHz": 0.238, "highest_NQR_line_MHz": 0.185}, "H13": {"Vzz_1e21_V_per_m2": 2.69, "asymmetry": 0.08, "isotope": "2H", "quadrupole_coupling_size_MHz": 0.186, "highest_NQR_line_MHz": 0.143}, "H14": {"Vzz_1e21_V_per_m2": 3.33, "asymmetry": 0.11, "isotope": "2H", "quadrupole_coupling_size_MHz": 0.23, "highest_NQR_line_MHz": 0.179}, "H15": {"Vzz_1e21_V_per_m2": 3.45, "asymmetry": 0.11, "isotope": "2H", "quadrupole_coupling_size_MHz": 0.238, "highest_NQR_line_MHz": 0.185}, "Mo1": {"Vzz_1e21_V_per_m2": -8.77, "asymmetry": 0.37, "isotope": "95Mo", "quadrupole_coupling_size_MHz": 4.67, "highest_NQR_line_MHz": 1.37}, "Mo2": {"Vzz_1e21_V_per_m2": -8.85, "asymmetry": 0.32, "isotope": "95Mo", "quadrupole_coupling_size_MHz": 4.71, "highest_NQR_line_MHz": 1.38}, "Mo3": {"Vzz_1e21_V_per_m2": -8.94, "asymmetry": 0.03, "isotope": "95Mo", "quadrupole_coupling_size_MHz": 4.76, "highest_NQR_line_MHz": 1.43}, "C1": {"Vzz_1e21_V_per_m2": 3.07, "asymmetry": 0.13}, "C2": {"Vzz_1e21_V_per_m2": 3.1, "asymmetry": 0.06}, "C3": {"Vzz_1e21_V_per_m2": 3.1, "asymmetry": 0.17}, "S1": {"Vzz_1e21_V_per_m2": -0.91, "asymmetry": 0.78, "isotope": "33S", "quadrupole_coupling_size_MHz": 1.53, "highest_NQR_line_MHz": 0.837}, "S2": {"Vzz_1e21_V_per_m2": -1.3, "asymmetry": 0.65, "isotope": "33S", "quadrupole_coupling_size_MHz": 2.19, "highest_NQR_line_MHz": 1.17}, "S3": {"Vzz_1e21_V_per_m2": 0.53, "asymmetry": 0.96, "isotope": "33S", "quadrupole_coupling_size_MHz": 0.892, "highest_NQR_line_MHz": 0.51}, "S4": {"Vzz_1e21_V_per_m2": -2.07, "asymmetry": 0.31, "isotope": "33S", "quadrupole_coupling_size_MHz": 3.48, "highest_NQR_line_MHz": 1.77}}}, "ground_state": {"method": "r²SCAN+rVV10", "program": "dft", "energy_above_hull_meV_per_atom": 95, "magnetic_order": "none"}, "notes_on_the_results": {"notes": ["By Löwdin's projections, N1's p orbital along the axis of Vzz holds 1.62 electrons, and the two across it 1.28 each on average; N2's p orbital along the axis of Vzz holds 1.62 electrons, and the two across it 1.28 each on average; N3's p orbital along the axis of Vzz holds 1.62 electrons, and the two across it 1.28 each on average. These counts move charge from anions to cations, so they compare only between sites with like neighbours, and to about 0.03 electron. In our tests such counts followed large changes of a gradient, but not always those of about 10%.", "Where the asymmetry is near 1, Vzz's sign and axis say little.", "The remaining notes are on the crystal's structure and ground state.", "In our tests on crystals of molecules, so narrow a gap in r²SCAN+rVV10 was typically 25 to 40% narrower than HSE06's."]}, "run_times": {"this_property": ["r²SCAN+rVV10 single point with electric field gradients (56 atoms, 4×4×4 k-mesh): 25 s on 16 vCPUs (AMD EPYC).", "r²SCAN+rVV10 single point (56 atoms, 4×4×4 k-mesh): 83 s on 16 vCPUs (Intel Xeon).", "Together these used 29 vCPU-minutes."]}}